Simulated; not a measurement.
{"formula": "CuNiF4", "space_group": "P2_1/c", "property": "infrared spectrum", "method": {"name": "r²SCAN+U (U = 2.4 eV on Ni), from the harmonic vibrations at Γ and the Born charges, with those charges from Berry phases, and with the electronic permittivity in HSE06", "program": "dft", "known_error": "In our tests of r²SCAN on 200 measured infrared and Raman lines of 41 crystals, half of the frequencies were within 1.6% and nine in ten within 7%, soft ones worst, but no intensity was compared with a measurement; none of those tests was on a magnet."}, "notes": ["In our tests HSE06's electronic permittivity was 5% below the measured one in MnO, and 7 to 25% below PBEsol+U's in four oxides.", "By symmetry, the optical modes are 6Ag + 6Bg, seen in Raman spectra alone; and 11Au + 10Bu, seen in infrared spectra alone.", "Only a few kinds of bond are examined in naming a mode's motion, so it may also stretch others.", "The lines are at their harmonic, transverse frequencies. Stability away from Γ wasn't calculated. Intensities are areas, averaged over directions and for a mole of the formula as it's written. A relative one has the largest as 100, and is null where symmetry forbids the line. Brackets give the direction of the field that is absorbed. Only the main shares of the kinetic energy are given.", "The remaining notes are on the crystal's structure and ground state.", "r²SCAN+U can choose the wrong magnetic order, or give one to a crystal that really has none."], "caution": "Some of these results are doubtful; see the notes after them.", "values": {"infrared_active_lines": 21, "strongest_line_cm-1": 372, "its_intensity_km_per_mol": 261, "total_intensity_km_per_mol": 1292, "highest_polar_longitudinal_frequency_cm-1": 607, "lines": [{"frequency_cm-1": 65, "symmetry": "Ag", "relative_intensity": null, "raman_active": true, "kinetic_energy": "F 100%"}, {"frequency_cm-1": 108, "symmetry": "Au (∥ b)", "relative_intensity": 0, "raman_active": false, "kinetic_energy": "Cu 47%, F 28%, Ni 24%"}, {"frequency_cm-1": 115, "symmetry": "Bu (⊥ b)", "relative_intensity": 1, "raman_active": false, "kinetic_energy": "Cu 52%, F 25%, Ni 23%"}, {"frequency_cm-1": 153, "symmetry": "Bg", "relative_intensity": null, "raman_active": true, "kinetic_energy": "F 100%"}, {"frequency_cm-1": 155, "symmetry": "Au (∥ b)", "relative_intensity": 3, "raman_active": false, "kinetic_energy": "Cu 68%, Ni 18%"}, {"frequency_cm-1": 163, "symmetry": "Bu (⊥ b)", "relative_intensity": 0, "raman_active": false, "kinetic_energy": "Ni 42%, Cu 40%, F 18%"}, {"frequency_cm-1": 174, "symmetry": "Au (∥ b)", "relative_intensity": 0, "raman_active": false, "kinetic_energy": "Ni 57%, Cu 31%"}, {"frequency_cm-1": 178, "symmetry": "Ag", "relative_intensity": null, "raman_active": true, "kinetic_energy": "F 100%"}, {"frequency_cm-1": 189, "symmetry": "Bu (⊥ b)", "relative_intensity": 20, "raman_active": false, "kinetic_energy": "F 74%, Cu 23%"}, {"frequency_cm-1": 203, "symmetry": "Bg", "relative_intensity": null, "raman_active": true, "kinetic_energy": "F 100%", "motion": "stretches Cu–F"}, {"frequency_cm-1": 208, "symmetry": "Au (∥ b)", "relative_intensity": 15, "raman_active": false, "kinetic_energy": "F 76%, Cu 18%"}, {"frequency_cm-1": 223, "symmetry": "Au (∥ b)", "relative_intensity": 14, "raman_active": false, "kinetic_energy": "F 73%, Ni 27%"}, {"frequency_cm-1": 226, "symmetry": "Bu (⊥ b)", "relative_intensity": 14, "raman_active": false, "kinetic_energy": "F 71%, Ni 28%"}, {"frequency_cm-1": 234, "symmetry": "Ag", "relative_intensity": null, "raman_active": true, "kinetic_energy": "F 100%", "motion": "stretches Cu–F"}, {"frequency_cm-1": 246, "symmetry": "Au (∥ b)", "relative_intensity": 0, "raman_active": false, "kinetic_energy": "F 58%, Cu 30%", "motion": "stretches Cu–F"}, {"frequency_cm-1": 256, "symmetry": "Bg", "relative_intensity": null, "raman_active": true, "kinetic_energy": "F 100%"}, {"frequency_cm-1": 258, "symmetry": "Bu (⊥ b)", "relative_intensity": 18, "raman_active": false, "kinetic_energy": "F 47%, Ni 28%, Cu 25%"}, {"frequency_cm-1": 285, "symmetry": "Au (∥ b)", "relative_intensity": 2, "raman_active": false, "kinetic_energy": "Ni 75%, Cu 21%"}, {"frequency_cm-1": 295, "symmetry": "Bu (⊥ b)", "relative_intensity": 17, "raman_active": false, "kinetic_energy": "Cu 46%, Ni 41%"}, {"frequency_cm-1": 323, "symmetry": "Ag", "relative_intensity": null, "raman_active": true, "kinetic_energy": "F 100%", "motion": "stretches Ni–F"}, {"frequency_cm-1": 327, "symmetry": "Bg", "relative_intensity": null, "raman_active": true, "kinetic_energy": "F 100%"}, {"frequency_cm-1": 351, "symmetry": "Bu (⊥ b)", "relative_intensity": 16, "raman_active": false, "kinetic_energy": "F 43%, Ni 36%, Cu 21%", "motion": "stretches Ni–F"}, {"frequency_cm-1": 372, "symmetry": "Bu (⊥ b)", "relative_intensity": 100, "raman_active": false, "kinetic_energy": "F 71%, Ni 25%", "motion": "stretches Ni–F"}, {"frequency_cm-1": 375, "symmetry": "Ag", "relative_intensity": null, "raman_active": true, "kinetic_energy": "F 100%", "motion": "stretches Ni–F and Cu–F"}, {"frequency_cm-1": 378, "symmetry": "Au (∥ b)", "relative_intensity": 6, "raman_active": false, "kinetic_energy": "F 52%, Ni 34%", "motion": "stretches Ni–F"}, {"frequency_cm-1": 385, "symmetry": "Au (∥ b)", "relative_intensity": 0, "raman_active": false, "kinetic_energy": "F 82%", "motion": "stretches Cu–F and Ni–F"}, {"frequency_cm-1": 415, "symmetry": "Bg", "relative_intensity": null, "raman_active": true, "kinetic_energy": "F 100%", "motion": "stretches Ni–F"}, {"frequency_cm-1": 425, "symmetry": "Bu (⊥ b)", "relative_intensity": 85, "raman_active": false, "kinetic_energy": "F 84%", "motion": "stretches Ni–F"}, {"frequency_cm-1": 426, "symmetry": "Au (∥ b)", "relative_intensity": 76, "raman_active": false, "kinetic_energy": "F 84%", "motion": "stretches Ni–F"}, {"frequency_cm-1": 497, "symmetry": "Ag", "relative_intensity": null, "raman_active": true, "kinetic_energy": "F 100%", "motion": "stretches Cu–F and Ni–F"}, {"frequency_cm-1": 540, "symmetry": "Au (∥ b)", "relative_intensity": 53, "raman_active": false, "kinetic_energy": "F 78%, Cu 19%", "motion": "stretches Cu–F"}, {"frequency_cm-1": 542, "symmetry": "Bu (⊥ b)", "relative_intensity": 53, "raman_active": false, "kinetic_energy": "F 79%, Cu 19%", "motion": "stretches Cu–F"}, {"frequency_cm-1": 547, "symmetry": "Bg", "relative_intensity": null, "raman_active": true, "kinetic_energy": "F 100%", "motion": "stretches Cu–F and Ni–F"}]}, "structure": {"cell": {"a": 5.467, "b": 4.605, "c": 5.699, "beta": 110.53}, "sites": [["Cu", "2a", 0, 0, 0], ["Ni", "2d", 0.5, 0, 0.5], ["F", "4e", 0.1611, 0.2068, 0.3795], ["F", "4e", 0.3448, 0.696, 0.6621]], "relaxed_in": "r²SCAN+U (U = 2.4 eV on Ni)", "starting_structure": "a guess, made by putting other elements into another crystal's structure, and relaxing or resizing it with learned potentials"}, "ground_state": {"method": "r²SCAN+U", "program": "dft", "energy_above_hull_meV_per_atom": 6, "magnetic_order": "antiferromagnetic"}, "notes_on_the_results": {"notes": ["The second strongest line, at 425 cm⁻¹, is 85% as strong as the strongest, so a small error could make them change places.", "The Born charges, as means over directions and each element's atoms, are 2.15 for Cu, 2.19 for Ni and −1.08 for F. A line's dipole needn't follow from the mean Born charges, since their principal values run from −1.71 to −0.57 for F.", "The remaining notes are on the crystal's structure and ground state.", "The crystal has moments on Cu, which has no U, and in our tests on such compounds the gap in r²SCAN+U was typically a third of HSE06's."]}, "run_times": {"this_property": ["r²SCAN+U finite-difference Γ-point phonons with their ground state (12 atoms, 180 k-points, spin-polarised): 11 min on 16 vCPUs (Intel Xeon).", "r²SCAN+U single point with Berry-phase polarisation, 19 runs (12 atoms, 392 k-points, spin-polarised): 41 to 95 s each on 16 vCPUs (Intel Xeon), summing to 19 min.", "HSE06 single point (12 atoms, 60 k-points, spin-polarised): 72 s on 16 vCPUs (Intel Xeon).", "HSE06 DFPT permittivity and Born charges with their ground state (12 atoms, 60 k-points, further k-points of its own for the field's response, spin-polarised): 3.9 min on 32 vCPUs (AMD EPYC).", "Together these used 11 vCPU-hours."]}}